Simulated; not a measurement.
{"series": "The residual resistivity of Al2Ti (space group Cmmm) with defects, about 6 for each 100 of all the crystal's sites", "what_changes": "the defect", "about": "These values are gathered from the members' own records, and the series may have further members that aren't given here. A pair of members is compared in the methods that have both. The methods disagree on it if two put it in opposite orders, each by more than any stated margin, and it's otherwise too close to tell if one is within that margin. Signs are counted likewise. A percentage is null where the mean size is within the margin. Agreement between methods doesn't show that they're right.", "quantities": [{"quantity": "the residual resistivity, in µΩ·cm", "methods_and_checks": ["The Kubo–Greenwood formula on plane-wave DFT in VASP, with our own extrapolation from an added scattering rate η to none, in three random supercells of about 200 sites, with their atoms at rest after relaxations by a learned potential and then PBEsol. The cells' scatter leaves a value unsure by several per cent or more, in all the methods alike, so close members' order is unsure. We didn't calculate whether a crystal would hold so much disorder. We compared about 680 of our results with about 3 defects for each 100 sites, in PBEsol, with the dilute limit by another method and program, which they needn't match exactly. In hosts with ample carriers, about 530 defects with no spin gave a median of 0.99 times that limit, with four fifths between 0.78 and 1.22 times, and all between 0.3 and 2.5. Another 70 weak scatterers, whose limit is under 5 µΩ·cm, gave 0.8 to 2.3 times, and 34 that were run with spin 0.2 to 1.9. In semimetals and other hosts with few carriers, 46 gave 0.1 to 3.3 times. That leaves out the cases that we call unresolved and ten whose guests lay in another place, and no larger amount was compared. The functionals share these errors, so their spread is no bound on them. This method narrowly passed its lab check on crystals. r²SCAN (or PBEsol, for three with moments) was off by a factor of 1.32 on average, where our limit for passing is 1.35, against the measured residual resistivities of 21 crystals with 2 to 26% of vacancies or solutes. It gave 0.6 to 1.3 times the measured value, but 3.5 times for one nitride whose perfect crystal is unstable. It put in the right order all ten pairs that differ only in amount, and whose measured values differ by over 20%. None had interstitials or exchanged atoms, and none was of NiAl, TiN, Ru, Mo, Rh or Ir."], "members": [{"member": "Al on sites of Ti", "note": "The perfect crystal should give zero, but gives 11 µΩ·cm in r²SCAN, 14 µΩ·cm in PBEsol and 14 µΩ·cm in LDA, as the fit can take low transitions between a crystal's own bands for scattering. This value may be too high by about as much.", "r²SCAN": 104.0, "PBEsol": 106.0, "LDA": 107.0}, {"member": "Ti on sites of Al", "note": "Its moments began parallel, and its electrons' spins never flip. Unaligned moments or spin–orbit coupling could raise the value. r²SCAN tends to overestimate metals' moments. The perfect crystal should give zero, but gives 14 µΩ·cm in PBEsol and 14 µΩ·cm in LDA, as the fit can take low transitions between a crystal's own bands for scattering. This value may be too high by about as much.", "PBEsol": 132.0, "r²SCAN": 133.0, "LDA": 133.0}, {"member": "vacancies on sites of Al", "note": "The perfect crystal should give zero, but gives 11 µΩ·cm in r²SCAN, 14 µΩ·cm in PBEsol and 14 µΩ·cm in LDA, as the fit can take low transitions between a crystal's own bands for scattering. This value may be too high by about as much.", "r²SCAN": 94.1, "PBEsol": 96.6, "LDA": 96.4}, {"member": "vacancies on sites of Ti", "note": "The perfect crystal should give zero, but gives 14 µΩ·cm in PBEsol and 14 µΩ·cm in LDA, as the fit can take low transitions between a crystal's own bands for scattering. This value may be too high by about as much.", "r²SCAN": 136.0, "PBEsol": 137.0, "LDA": 138.0}], "agreement": {"margin": 2.0, "all methods": {"on_each_member's_sign": {"agree": 4, "disagree": 0}, "on_each_pair's_order": {"agree": 6, "disagree": 0}}, "PBEsol against r²SCAN": {"on_each_member's_sign": {"agree": 4, "disagree": 0}, "on_each_pair's_order": {"agree": 6, "disagree": 0}, "mean_difference": 1.12, "mean_absolute_difference_as_percent_of_the_mean_size": 1.4, "mean_absolute_difference_in_changes_between_members_as_percent_of_their_mean_size": 7.4}, "LDA against r²SCAN": {"on_each_member's_sign": {"agree": 4, "disagree": 0}, "on_each_pair's_order": {"agree": 6, "disagree": 0}, "mean_difference": 1.83, "mean_absolute_difference_as_percent_of_the_mean_size": 1.6, "mean_absolute_difference_in_changes_between_members_as_percent_of_their_mean_size": 6.0}}}]}